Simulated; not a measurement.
{"formula": "Cu2Ge2As3P", "space_group": "C2", "property": "orbital make-up of the electronic states", "method": {"name": "r²SCAN, with Löwdin's projections of the states", "program": "our DFT code", "known_error": "In our tests on 61 crystals, our DFT code and VASP agreed within 0.05 eV on a centre and 1 point on a share nine times in ten, but another choice of orbitals often changes a share by 10 to 60% of itself, and typically moves a centre by 0.1 eV, or by 0.3 for an early metal's d and 0.7 for a metal's p."}, "notes": ["Our DFT code projects the states on free atoms' orbitals, made orthogonal by Löwdin's method, and our own script averages over energy, so counts and shares are approximate.", "A shell's centre is the mean energy of the middle 80% of its filled states, over all its element's atoms, and its marks are the means around their 10% and 90% points. Its count includes its share of the bonds, so a formally empty shell has one too.", "Energies are from the Fermi level, and states are counted down to −12 eV, or −17 for Ge 4s, Ge 4p, As 4s, As 4p and P 3p. A shell may have gaps between its marks, so its centre is a mean and needn't be a level. Weight in a distant band can pull a mark far out, and the centre too.", "Densities of states are of both spins, and are converged to about 5%, except beside narrow peaks and in dips. Those at the Fermi level are averaged over about 0.1 eV, so beside a steep edge they take in its tail.", "The rest of the states lies in shells that aren't named, such as most elements' outer s, or in no orbital, as between the atoms. Most metals' empty p shells aren't projected on, so their neighbours' counts and shares take in part of that weight."], "structure": {"cell": {"a": 12.045, "b": 5.579, "c": 5.443, "beta": 116.07}, "sites": [["Cu", "4c", 0.1179, 0, 0.8554], ["Ge", "4c", 0.1239, 0.517, 0.379], ["As", "2a", 0, 0.2488, 0], ["As", "4c", 0.2497, 0.2646, 0.772], ["P", "2b", 0, 0.7692, 0.5]], "relaxed_in": "r²SCAN", "starting_structure": "a calculated one from the Open Quantum Materials Database"}, "values": {"filled_shells": {"Cu 3d": {"electrons_per_atom": 9.6, "centre_eV": -3.08, "lower_mark_eV": -4.1, "upper_mark_eV": -1.6}, "Ge 4s": {"electrons_per_atom": 1.4, "centre_eV": -9.32, "lower_mark_eV": -13.0, "upper_mark_eV": -4.8}, "Ge 4p": {"electrons_per_atom": 2.4, "centre_eV": null, "lower_mark_eV": null, "upper_mark_eV": -1.4}, "As 4s": {"electrons_per_atom": 1.7, "centre_eV": -10.96, "lower_mark_eV": -12.8, "upper_mark_eV": -4.6}, "As 4p": {"electrons_per_atom": 3.6, "centre_eV": -3.16, "lower_mark_eV": -6.5, "upper_mark_eV": -0.6}, "P 3p": {"electrons_per_atom": 3.8, "centre_eV": -3.47, "lower_mark_eV": -6.9, "upper_mark_eV": -0.8}}, "states_at_the_fermi_level_per_eV_per_atom": 0.5, "mean_states_per_eV_per_atom_in_ranges_from_the_fermi_level": {"−1.5 to 0 eV": 0.52, "−0.3 to 0 eV": 0.45, "0 to 0.3 eV": 0.48, "0 to 1.5 eV": 0.17}, "shares_at_the_fermi_level_percent": {"As 4p": 52, "Cu 3d": 19, "P 3p": 13, "Ge 4p": 7, "As 4s": 2, "Ge 4s": 1, "the rest": 5}, "states_at_the_fermi_level_per_eV_per_atom_of_its_element": {"Cu 3d": 0.38, "Ge 4s": 0.022, "Ge 4p": 0.14, "As 4s": 0.027, "As 4p": 0.7, "P 3p": 0.53}}, "ground_state": {"method": "r²SCAN", "program": "our DFT code", "energy_above_hull_meV_per_atom": 50, "magnetic_order": "none"}, "notes_on_the_results": {"notes": ["Part of Ge 4p lies far down, among the s bands, which pull its lower mark down to −11.4 eV, and can pull its centre too, which comes out at −4.68 eV, so neither is given as a value.", "Within 1.5 eV of the Fermi level the density of states, per eV and atom and averaged over about 0.1 eV, is highest (0.73) at −1.45 eV. Unaveraged, it is under 0.002, as in a gap or a very light band, from about +1.11 to +1.61 eV."]}, "run_times": {"this_property": ["Our DFT code, r²SCAN single point with density of states (8 atoms, 7×7×7 k-mesh, 2,366-point k-mesh for the density of states): 63 s on 16 vCPUs (AMD EPYC)."]}}